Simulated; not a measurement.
{"formula": "Zr4FeAg", "space_group": "P4/mcc", "property": "Bader charges", "method": {"name": "r²SCAN, with Bader's analysis of the density", "program": "our DFT code", "known_error": "In our tests on over 100 crystals, our DFT code's and VASP's mean charges of an element differed by 0.01 e in the median, and by about 0.3 e at most, in perchlorates, where our DFT code's match a calculation with all the electrons."}, "notes": ["A Bader charge is not an oxidation state: in a salt it's usually smaller, and in an alloy it also counts how the atoms share the space.", "Our own script averages the atoms' charges, and gives any maximum of the density on a bond between two like atoms of a non-metal or metalloid to those atoms.", "Electrons between the atoms, as in an electride, count as an atom's unless the density has a maximum there.", "The remaining notes are on the crystal's structure and ground state.", "r²SCAN puts the magnetic metals Cr, Fe and Co too low in energy beside many of their compounds, so one that has been made can seem unstable, most of all where that element is among its competing phases.", "r²SCAN can give a metal moments that are too large, or that the real one lacks, and can choose the wrong order."], "values": {"mean_charges_e": {"Zr": 0.83, "Fe": -2.01, "Ag": -1.3}, "mean_basin_volumes_Å3": {"Zr": 19.2, "Fe": 20.5, "Ag": 23.8}}, "structure": {"cell": {"a": 6.553, "c": 5.65}, "sites": [["Zr", "8m", 0.147, 0.3138, 0], ["Fe", "2a", 0, 0, 0.25], ["Ag", "2c", 0.5, 0.5, 0.25]], "relaxed_in": "r²SCAN", "starting_structure": "a guess, made by putting other elements into a known structure and scaling its cell"}, "ground_state": {"method": "r²SCAN", "program": "our DFT code", "energy_above_hull_meV_per_atom": 94, "magnetic_order": "antiferromagnetic"}, "run_times": {"this_property": ["Our DFT code, r²SCAN single point with Bader charges (24 atoms, 180 k-points, spin-polarised): 2.1 min on 16 vCPUs (Intel Xeon)."]}}